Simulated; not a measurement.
{"formula": "PbYb2S4", "space_group": "Pnma", "property": "surface energy and work function", "of": {"face": "(1 1 0)", "termination": "half a plane of S, with YbS at 0.18 Å, YbS at 0.62 Å, Pb2S2 at 1.01 Å, YbS at 1.40 Å, YbS at 1.85 Å and 2 S at 2.00 Å beneath it as cut"}, "method": {"name": "r²SCAN+rVV10 on a slab", "program": "dft", "known_error": "In our r²SCAN tests on four faces of Fe and Ni, work functions were 0.25 to 1.0 eV too low, and Fe's mean surface energy matched measurement; other magnets' are untested."}, "notes": ["The slab was started in the crystal's magnetic order, and no other was tried at the face.", "Its f electrons can settle in other orbitals than the crystal's, which isn't checked directly. In our tests that moved a metal's surface energy by about 0.1 J/m², and made an oxide's far too high.", "The surface stress is rough: in our test on one face of a metal, it went from 0.8 to 1.9 N/m with the mesh and the thickness.", "The moments are sizes, for each element's outermost atoms, however deep those lie. Each is within a sphere whose radius is about 0.4 of its atom's shortest bond, so a change in that bond at the face changes the value by that alone.", "The cut leaves half of one plane on each side, and a face that ends in a whole plane can have very different values.", "The cut breaks 11.6 Yb–S (2.67 to 3.05 Å), 4.7 Pb–S (2.94 to 3.10 Å) and 1.2 S–S (2.28 Å) bonds per nm², for the two new faces together.", "The slab is bare and stoichiometric. A learned potential (PET-OMat) chose its cut and starting positions, from which r²SCAN+rVV10 relaxed it, with its middle held. A reconstruction may have been missed, and no other thickness was tried.", "The values leave out spin–orbit coupling.", "The remaining notes are on the crystal's structure and ground state.", "r²SCAN binds trivalent Yb too weakly, by about 0.6 eV for each Yb atom beyond its usual error, and divalent YbCl₂ by 0.4, in our tests against measurement. It also puts Yb's filled 4f levels too high, which narrows the gap of a compound of divalent Yb or closes it.", "r²SCAN+rVV10 can give a metal moments that are too large, or that the real one lacks, and can choose the wrong order."], "caution": "Some of these results are doubtful; see the notes after them.", "values": {"surface_energy_J_per_m2": null, "work_function_eV": 4.34, "tensile_surface_stress_averaged_over_directions_N_per_m": 0.6, "outer_atoms_move_out_from_slab_middle_A": {"S": -0.27}, "moment_within_spheres_of_topmost_atoms_μB": {"Yb": 0.33}, "their_moment_within_spheres_in_the_crystal_μB": {"Yb": 0.45}}, "structure": {"cell": {"a": 11.668, "b": 4.196, "c": 13.86}, "sites": [["Pb", "4c", 0.2464, 0.25, 0.1426], ["Yb", "4c", 0.0459, 0.25, 0.8863], ["Yb", "4c", 0.155, 0.25, 0.3847], ["S", "4c", 0.0066, 0.25, 0.5316], ["S", "4c", 0.0306, 0.25, 0.2179], ["S", "4c", 0.2425, 0.25, 0.7906], ["S", "4c", 0.3518, 0.25, 0.5004]], "relaxed_in": "r²SCAN+rVV10", "starting_structure": "a calculated one from the Materials Project", "slab": {"atoms": 84, "thickness_A": 11.8, "surface_cell": {"a": 12.4, "b": 13.86, "gamma": 90.0}}}, "ground_state": {"method": "r²SCAN+rVV10", "program": "dft", "energy_above_hull_meV_per_atom": 93, "magnetic_order": "ferromagnetic", "kind_of_order_is_decided_in_this_method": false}, "notes_on_the_results": {"notes": ["Relaxed in a learned potential, the crystal would itself distort in this face's cell. That may have lowered the surface energy by up to 0.79 J/m², so it isn't given as a value. The slab's free planes may have distorted too, so its other values are less sure.", "Relaxing forms new Pb–S bonds of 2.66 Å in place of severed ones.", "It moves Pb atoms by up to 1.7 Å, so the values are of a face that has rearranged, and may no longer end as it was cut.", "Another cut of this face, which the learned potential puts about as low or lower, wasn't calculated to the end or failed a check.", "The remaining notes are on the crystal's structure and ground state.", "Another structure of this formula, one from the Materials Project in space group Pnma too but with its atoms arranged differently, lies 46 meV per atom below the crystal.", "The magnetic order is undecided, since the lowest states are too close to rank with confidence.", "With an open 4f shell on Yb, the crystal may really have a gap: in our tests r²SCAN left none in NaYbS₂, to which HSE06 gave 2.2 eV."]}, "run_times": {"this_property": ["The learned potential PET-OMat, first guess at the structure, which DFT may not use (28 atoms): 16 s on 4 vCPUs (AMD EPYC).", "The learned potential PET-OMat, screening and relaxations of candidate slabs, 4 runs: from 2.5 min (at most 96 atoms, 1 face) to 8.5 min (at most 96 atoms, 13 faces) on 16 vCPUs, summing to 21 min.", "r²SCAN+rVV10 relaxation in a fixed cell, 5 runs (spin-polarised, cell with vacuum): from 2.9 min (28 atoms, 36 k-points, 10 steps) to 67 min (84 atoms, 9 k-points, 21 steps) on 16 vCPUs, summing to 2.1 h.", "r²SCAN+rVV10 single point, 6 runs (spin-polarised): from 1.9 min (28 atoms, 65 k-points, cell with vacuum) to 7.5 min (28 atoms, 340 k-points) on 16 vCPUs, summing to 27 min.", "r²SCAN+rVV10 single point, 2 runs (84 atoms, 20 k-points, spin-polarised, cell with vacuum): 13 to 14 min each on 32 vCPUs (Intel Xeon).", "Together these used 60 vCPU-hours.", "These runs were for 5 cuts of its faces together."]}}